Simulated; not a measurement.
{"series": "Ir(CO)2* → Ir(CO)* + CO*, on the clean faces of conductors", "what_changes": "the face", "about": "These values are gathered from the members' own records, and the series may have further members that aren't given here. A pair of members is compared in the methods that have both. The methods disagree on it if two put it in opposite orders, each by more than any stated margin, and it's otherwise too close to tell if one is within that margin. Signs are counted likewise. A percentage is null where the mean size is within the margin. Agreement between methods doesn't show that they're right.", "quantities": [{"quantity": "the reaction's energy, in eV", "methods_and_checks": ["Plane-wave PAW DFT. rev-vdW-DF2 made the structures and vibrations, from starts that learned potentials proposed, and r²SCAN+rVV10, optB88-vdW and RPBE are single points on those structures. optB88-vdW is close kin to rev-vdW-DF2, so their agreement shows little, and RPBE has no dispersion, so it binds large fragments too weakly. A star marks what is adsorbed. Each fragment is alone in its cell on a clean face, where a film that grows is crowded and rough. Energies are electronic, with no zero-point energy unless they say so. Against 9 binding energies of H, O and small molecules on Ru, Rh and Ir, derived from measurements, the mean absolute error was 0.33 eV (29% of the mean size) in rev-vdW-DF2, 0.49 (43%) in r²SCAN+rVV10, 0.33 (29%) in optB88-vdW and 0.29 (25%) in RPBE. In rev-vdW-DF2, all of them were too strong. RPBE's error is mostly that of NH₃ and two alkanes, which it binds too weakly or not at all. In rev-vdW-DF2, 7 differences between them of over 0.2 eV (0.61 on average) were 25% off, and 100% had the right sign. So rev-vdW-DF2 missed our pass mark (0.2 eV and 25%, with differences under 50% off and 85% right in sign). Trends between faces are barely tested. No measured case had a halogen, a precursor or a large ligand, or was on Mo or a compound. In all 26 whole reactions that were checked against tabulated enthalpies (of metal halides, carbonyls and RuO₄), all four methods put the way from the gaseous precursor to the film too far uphill, by a mean 1.6 to 1.9 eV a molecule (47% to 57% of the mean size). Their spread doesn't show this error, and how it's shared among the steps is unknown."], "members": [{"member": "Ir(100)", "rev-vdW-DF2": -0.19, "r²SCAN+rVV10": -0.24, "optB88-vdW": -0.21, "RPBE": -0.19}, {"member": "Ir(111)", "rev-vdW-DF2": -0.04, "r²SCAN+rVV10": -0.11, "optB88-vdW": -0.03, "RPBE": 0.04}, {"member": "Ir(211)", "rev-vdW-DF2": -0.34, "r²SCAN+rVV10": -0.41, "optB88-vdW": -0.35, "RPBE": -0.48}, {"member": "IrAl(110)", "rev-vdW-DF2": 0.03, "r²SCAN+rVV10": 0.0, "optB88-vdW": 0.04, "RPBE": 0.02}, {"member": "IrSi(011)", "rev-vdW-DF2": 0.51, "r²SCAN+rVV10": 0.63, "optB88-vdW": 0.49, "RPBE": 0.55}], "agreement": {"margin": 0.05, "all methods but RPBE": {"on_each_member's_sign": {"agree": 3, "disagree": 0, "too_close_to_tell": 2}, "on_each_pair's_order": {"agree": 10, "disagree": 0}}, "all methods": {"on_each_member's_sign": {"agree": 3, "disagree": 0, "too_close_to_tell": 2}, "on_each_pair's_order": {"agree": 9, "disagree": 0, "too_close_to_tell": 1}}, "r²SCAN+rVV10 against rev-vdW-DF2": {"on_each_member's_sign": {"agree": 3, "disagree": 0, "too_close_to_tell": 2}, "on_each_pair's_order": {"agree": 10, "disagree": 0}, "mean_difference": -0.02, "mean_absolute_difference_as_percent_of_the_mean_size": 30.6, "mean_absolute_difference_in_changes_between_members_as_percent_of_their_mean_size": 21.9}, "optB88-vdW against rev-vdW-DF2": {"on_each_member's_sign": {"agree": 3, "disagree": 0, "too_close_to_tell": 2}, "on_each_pair's_order": {"agree": 10, "disagree": 0}, "mean_difference": -0.006, "mean_absolute_difference_as_percent_of_the_mean_size": 6.3, "mean_absolute_difference_in_changes_between_members_as_percent_of_their_mean_size": 4.7}, "RPBE against rev-vdW-DF2": {"on_each_member's_sign": {"agree": 3, "disagree": 0, "too_close_to_tell": 2}, "on_each_pair's_order": {"agree": 9, "disagree": 0, "too_close_to_tell": 1}, "mean_difference": -0.006, "mean_absolute_difference_as_percent_of_the_mean_size": 24.3, "mean_absolute_difference_in_changes_between_members_as_percent_of_their_mean_size": 25.5}}}, {"quantity": "the barrier, as the rise from the reactants to the highest of them, the top and the products, in eV", "methods_and_checks": ["Plane-wave PAW DFT. rev-vdW-DF2 made the structures and vibrations, from starts that learned potentials proposed, and r²SCAN+rVV10, optB88-vdW and RPBE are single points on those structures. optB88-vdW is close kin to rev-vdW-DF2, so their agreement shows little, and RPBE has no dispersion, so it binds large fragments too weakly. A star marks what is adsorbed. Each fragment is alone in its cell on a clean face, where a film that grows is crowded and rough. Energies are electronic, with no zero-point energy unless they say so. Against 15 barriers of small molecules on Ru, Rh, Ir and NiAl, derived from measurements (three are those of functionals that match molecular beams, one of them RPBE), the mean absolute error was 0.41 eV (46% of the mean size) in rev-vdW-DF2, 0.50 (55%) in r²SCAN+rVV10, 0.35 (39%) in optB88-vdW and 0.16 (18%) in RPBE. On average rev-vdW-DF2 put the 7 from the gas 0.56 eV (77%) too low, the 5 splittings on the surface 0.29 eV (31%) too low and the 3 recombinations 0.28 eV (22%) too high. In rev-vdW-DF2, 29 differences between them of over 0.2 eV (0.87 on average) were 58% off, and 86% had the right sign. So rev-vdW-DF2 missed our pass mark (0.2 eV and 25%, with differences under 50% off and 85% right in sign). RPBE met it. Trends between faces are barely tested. No measured case had a halogen, a precursor or a large ligand, or was on Mo or a silicide. In all 26 whole reactions that were checked against tabulated enthalpies (of metal halides, carbonyls and RuO₄), all four methods put the way from the gaseous precursor to the film too far uphill, by a mean 1.6 to 1.9 eV a molecule (47% to 57% of the mean size). Their spread doesn't show this error, and how it's shared among the steps is unknown."], "members": [{"member": "Ir(100)", "rev-vdW-DF2": 0.08, "r²SCAN+rVV10": 0.09, "optB88-vdW": 0.1, "RPBE": 0.19}, {"member": "Ir(111)", "rev-vdW-DF2": 0.29, "r²SCAN+rVV10": 0.22, "optB88-vdW": 0.3, "RPBE": 0.43}, {"member": "Ir(211)", "rev-vdW-DF2": 0.08, "r²SCAN+rVV10": 0.05, "optB88-vdW": 0.06, "RPBE": 0.05}, {"member": "IrAl(110)", "rev-vdW-DF2": 0.57, "r²SCAN+rVV10": 0.54, "optB88-vdW": 0.63, "RPBE": 0.74}, {"member": "IrSi(011)", "rev-vdW-DF2": 1.22, "r²SCAN+rVV10": 1.43, "optB88-vdW": 1.14, "RPBE": 1.2}], "agreement": {"margin": 0.05, "all methods but RPBE": {"on_each_member's_sign": {"agree": 4, "disagree": 0, "too_close_to_tell": 1}, "on_each_pair's_order": {"agree": 9, "disagree": 0, "too_close_to_tell": 1}}, "all methods": {"on_each_member's_sign": {"agree": 4, "disagree": 0, "too_close_to_tell": 1}, "on_each_pair's_order": {"agree": 9, "disagree": 0, "too_close_to_tell": 1}}, "r²SCAN+rVV10 against rev-vdW-DF2": {"on_each_member's_sign": {"agree": 4, "disagree": 0, "too_close_to_tell": 1}, "on_each_pair's_order": {"agree": 9, "disagree": 0, "too_close_to_tell": 1}, "mean_difference": 0.018, "mean_absolute_difference_as_percent_of_the_mean_size": 15.6, "mean_absolute_difference_in_changes_between_members_as_percent_of_their_mean_size": 21.7}, "optB88-vdW against rev-vdW-DF2": {"on_each_member's_sign": {"agree": 5, "disagree": 0}, "on_each_pair's_order": {"agree": 9, "disagree": 0, "too_close_to_tell": 1}, "mean_difference": -0.002, "mean_absolute_difference_as_percent_of_the_mean_size": 8.5, "mean_absolute_difference_in_changes_between_members_as_percent_of_their_mean_size": 11.6}, "RPBE against rev-vdW-DF2": {"on_each_member's_sign": {"agree": 4, "disagree": 0, "too_close_to_tell": 1}, "on_each_pair's_order": {"agree": 9, "disagree": 0, "too_close_to_tell": 1}, "mean_difference": 0.074, "mean_absolute_difference_as_percent_of_the_mean_size": 21.0, "mean_absolute_difference_in_changes_between_members_as_percent_of_their_mean_size": 20.2}}}]}